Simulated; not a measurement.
{"formula": "Er6Co2Ga", "space_group": "Immm", "property": "magnetic ordering temperature, exchange couplings and magnons", "method": {"name": "r²SCAN linear response, with a classical Monte Carlo", "program": "Our DFT code and UppASD 6.0.2"}, "notes": ["The spins are turned slightly, with all the electrons free to relax, and the energy is mapped on E = −Σ J e·e over pairs of unit vectors, so a positive J favours parallel spins.", "The model leaves out anisotropy, which can hold a collinear order against a small gain.", "The Curie–Weiss temperature is much rougher than an ordering temperature, and can have the wrong sign where couplings compete.", "A coupling's neighbours are the number of such pairs that an atom of its first site has, on average.", "An element's sites are numbered as they come in the structure.", "The remaining notes are on the crystal's structure and ground state.", "Er is calculated as trivalent, with its 4f electrons held in the core, so their moment and levels are left out. Its PAW file is pslibrary's, regenerated with an added f projector that was set by agreement with VASP.", "r²SCAN can give a metal moments that are too large, or that the real one lacks, and can choose the wrong order."], "caution": "Some of these results are doubtful; see the notes after them.", "values": {"curie_temperature_without_4f_moments_K": null, "mean_field_temperature_without_4f_moments_K": null, "curie_weiss_temperature_without_4f_moments_K": 197, "model_keeps_the_order": false, "magnon_bandwidth_meV": null, "mean_spins_by_hirshfeld_partitioning_μB": {"Co1": 0.71, "Co2": 0.67}, "chief_couplings": [{"pair": "Co2–Co2", "distance_Å": 2.18, "neighbours": 1, "J_meV": 38.2}, {"pair": "Co2–Co2", "distance_Å": 7.09, "neighbours": 4, "J_meV": -0.9}, {"pair": "Co1–Co1", "distance_Å": 2.28, "neighbours": 1, "J_meV": 51.2}, {"pair": "Co1–Co1", "distance_Å": 7.11, "neighbours": 4, "J_meV": -0.7}, {"pair": "Co1–Co2", "distance_Å": 3.93, "neighbours": 2, "J_meV": 1.6}, {"pair": "Co1–Co2", "distance_Å": 6.05, "neighbours": 2, "J_meV": 2.6}]}, "structure": {"cell": {"a": 9.224, "b": 9.359, "c": 9.703}, "sites": [["Er", "8l", 0, 0.2957, 0.2308], ["Er", "8m", 0.1993, 0, 0.182], ["Er", "8n", 0.2847, 0.316, 0], ["Co", "4g", 0, 0.1218, 0], ["Co", "4i", 0, 0, 0.3878], ["Ga", "2b", 0, 0.5, 0.5], ["Ga", "2d", 0.5, 0, 0.5]], "relaxed_in": "r²SCAN", "starting_structure": "a calculated one from the Materials Project"}, "ground_state": {"method": "r²SCAN", "program": "our DFT code", "energy_above_hull_meV_per_atom": null, "magnetic_order_without_4f_moments": "ferrimagnetic", "kind_of_order_is_decided_in_this_method": false}, "notes_on_the_results": {"notes": ["In this calculation it is a metal. The moments on Er1 (0.17 μB), Er2 (0.18 μB) and Er3 (0.17 μB) count as induced, and not as spins. Induced moments are by Hirshfeld's partitioning. The spins of Co1 and Co2 are given the atoms' own moments, by Hirshfeld's partitioning, since our DFT code's figure for the moment that turns with each is much smaller, or of the other sign. The magnons depend on that choice, and are rough. The 4f spins of Er are left out, since those electrons are held in the core. So these results are for the other spins alone. In the real crystal the 4f spins couple to those, which can change the order, its temperature and its magnons, most where the other spins' own couplings are weak.", "All of one atom's couplings add up to: Co1 +55.1, Co2 +46.2 meV. The model fades them out between 12 and 24 Å, and each sum is of the faded ones, though the chief couplings are given whole.", "Cooled in UppASD, the model ends in a spiral with a period of about 18 Å, 2.7 meV per spin below this order. That gain is 9.5% of the cooled state's energy. In that state the Co2–Co2 pairs at 7.09 Å that are parallel in this order have a mean cosine of 0.00, and the Co1–Co1 pairs at 9.36 Å that are parallel in this order have a mean cosine of −1.00.", "In a classical Monte Carlo (UppASD) the cooled state orders at 45 K, against 227 K in mean field. Since that state isn't the collinear order that was calculated, neither of its temperatures is given as a value. Couplings from small turns may not hold so far from the calculated order, so they suggest only that turning some spins would lower it. Moments this small change their size as they turn, which the model leaves out, so the temperatures may be wrong by a factor of two or more.", "The response is on a k-mesh of 216 points, with a smearing of 0.1 eV.", "A metal's distant couplings converge slowly. In our test on 142 metals of up to 16 atoms, by the force theorem, a k-mesh 1.5 times as fine, with the couplings faded out by 36 Å, changed the mean-field temperature by a median 1%. It changed those stiffnesses and magnon speeds that we would give as values by a median 3%, and one in ten by over 14%, and it reversed the order's stability against small turns in 9 of the metals.", "The remaining notes are on the crystal's structure and ground state.", "The energy above the hull isn't given, since it didn't pass our checks.", "The magnetic order is undecided, since the lowest states are too close to rank with confidence."]}, "run_times": {"this_property": ["Our DFT code, r²SCAN single point (18 atoms, 32 k-points, spin-polarised, light settings): 28 s on 4 vCPUs (AMD EPYC).", "Our DFT code, r²SCAN single point with exchange couplings (18 atoms, 6×6×6 k-mesh, spin-polarised): 7.2 min on 16 vCPUs (Intel Xeon).", "UppASD, classical Heisenberg Monte Carlo temperature scan with the model's ground state (4 spins and 1,102 couplings per cell, supercells of some thousands of spins): 7.0 min on 2 vCPUs (AMD EPYC).", "Together these used 2.2 vCPU-hours."]}}